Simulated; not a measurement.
{"formula": "TlCrSnBr6", "space_group": "P312", "property": "orbital make-up of the electronic states", "method": {"name": "r²SCAN+U+rVV10 (U = 1 eV on Cr), with Löwdin's projections of the states", "program": "our DFT code", "known_error": "In our tests on eleven compounds of Cr to Ni, VASP's U, which acts on other orbitals than our DFT code's, gave the d states 1 to 9 points more of the valence edge, in one made the lowest empty state another band's, and moved the d states' centre up by up to 0.4 eV and the anion's p down by up to 0.6 in the five where those were compared, while another choice of orbitals often changes a share by 10 to 60% of itself."}, "notes": ["Our DFT code projects the states on free atoms' orbitals, made orthogonal by Löwdin's method, and our own script averages over energy, so counts and shares are approximate.", "A shell's centre is the mean energy of the middle 80% of its filled states, over all its element's atoms, and its marks are the means around their 10% and 90% points. Its count includes its share of the bonds, so a formally empty shell has one too.", "Energies are from the valence-band top, and states are counted down to −17 eV. A shell may have gaps between its marks, so its centre is a mean and needn't be a level. Weight in a distant band can pull a mark far out, and the centre too.", "The U lowers the filled states of the shell that it acts on and raises the empty ones, so these figures depend on its size.", "The shares of the highest filled and the lowest empty state are means over any states that are degenerate with them. Those within 0.3 eV can differ, since a flatter band nearby can outweigh that state.", "The rest of the states lies in shells that aren't named, such as most elements' outer s, or in no orbital, as between the atoms. Most metals' empty p shells aren't projected on, so their neighbours' counts and shares take in part of that weight.", "These states are calculated without spin–orbit coupling, which would split Br 4p, Sn 5p and Tl 6p.", "The remaining notes are on the crystal's structure and ground state.", "In our tests on five chlorides and bromides, the gap in r²SCAN with a U was up to 1.5 eV too narrow.", "r²SCAN+U+rVV10 can choose the wrong magnetic order, or give one to a crystal that really has none."], "structure": {"cell": {"a": 7.205, "c": 6.705}, "sites": [["Tl", "1a", 0, 0, 0], ["Cr", "1d", "1/3", "2/3", 0.5], ["Sn", "1f", "2/3", "1/3", 0.5], ["Br", "6l", 0.0453, 0.3888, 0.2767]], "relaxed_in": "r²SCAN+U+rVV10 (U = 1 eV on Cr)", "starting_structure": "a calculated one from the Alexandria database"}, "values": {"filled_shells": {"Tl 6s": {"electrons_per_atom": 1.9, "centre_eV": -3.99, "lower_mark_eV": -5.4, "upper_mark_eV": -1.0}, "Tl 6p": {"electrons_per_atom": 0.8, "centre_eV": null, "lower_mark_eV": null, "upper_mark_eV": -1.6}, "Cr 3d": {"electrons_per_atom": 4.5, "centre_eV": -2.97, "lower_mark_eV": -4.6, "upper_mark_eV": -1.4}, "Sn 5s": {"electrons_per_atom": 2.0, "centre_eV": -4.91, "lower_mark_eV": -7.0, "upper_mark_eV": -0.1}, "Sn 5p": {"electrons_per_atom": 1.4, "centre_eV": null, "lower_mark_eV": null, "upper_mark_eV": -1.9}, "Br 4p": {"electrons_per_atom": 5.4, "centre_eV": -2.47, "lower_mark_eV": -4.3, "upper_mark_eV": -1.1}}, "shares_within_0.3_eV_of_the_valence_band_top_percent": {"Br 4p": 66, "Sn 5s": 26, "Cr 3d": 4, "Tl 6p": 1, "Tl 6s": 1, "the rest": 1}, "shares_within_0.3_eV_of_the_conduction_band_bottom_percent": {"Cr 3d": 55, "Br 4p": 34, "Tl 6p": 3, "Sn 5p": 2, "Tl 6s": 1, "the rest": 5}, "shares_of_the_highest_filled_state_percent": {"Br 4p": 65, "Sn 5s": 22, "Tl 6s": 8, "Cr 3d": 3, "the rest": 1}, "shares_of_the_lowest_empty_state_percent": {"Cr 3d": 56, "Br 4p": 30, "Tl 6p": 6, "Sn 5p": 2, "Sn 5s": 1, "the rest": 6}}, "ground_state": {"method": "r²SCAN+U+rVV10", "program": "our DFT code", "energy_above_hull_meV_per_atom": 74, "magnetic_order": "antiferromagnetic"}, "notes_on_the_results": {"notes": ["Part of Tl 6p lies far down, among the s bands, which pull its lower mark down to −14.8 eV, and can pull its centre too, which comes out at −5.13 eV, so neither is given as a value.", "Part of Sn 5p lies far down, among the s bands, which pull its lower mark down to −14.4 eV, and can pull its centre too, which comes out at −4.28 eV, so neither is given as a value."]}, "run_times": {"this_property": ["Our DFT code, r²SCAN+U+rVV10 single point with density of states (18 atoms, 36 k-points, 324-point k-mesh for the density of states, spin-polarised): 5.6 min on 16 vCPUs (Intel Xeon)."]}}